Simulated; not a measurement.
{"formula": "Y5Fe2Cu", "space_group": "I4/mcm", "property": "relaxed structure and formation energy", "method": {"name": "r²SCAN", "program": "dft", "known_error": "On magnetic metals in our tests, it missed measured formation enthalpies by 0.08 eV per atom and volumes by 2% on average. Its competing phases and elements may have used any of our builds. Put on one zero, their energies agreed within 0.13 meV per atom in nine of ten, but about one magnetic run in fifty ended in another state."}, "notes": ["A learned potential took the relaxation's first steps, and DFT finished it. No distortion of lower symmetry was looked for, except any that an order of spins or orbitals brings, so the crystal may be unstable against one.", "The hull is built from a list of measured and predicted phases of these elements, in the same method. Most of those were relaxed by a learned potential and then loosely by DFT, which in a few left the potential's cell as it was.", "In our tests the cohesive energies of 22 transition metals missed by 0.4 eV per atom on average, and a compound carries its elements' errors in proportion.", "The states at the Fermi level are averaged over about 0.1 eV.", "A label such as Y1 counts that element's sites, in the structure's order.", "The formation energy is relative to hcp Y (ferromagnetic in r²SCAN, unlike the real metal; the moments lower that metal by about 40 meV per Y atom), ferromagnetic bcc Fe and fcc Cu.", "Our list of phases has no other structure of this formula, so none was compared.", "r²SCAN puts the magnetic metals Cr, Fe and Co too low in energy beside many of their compounds, so one that has been made can seem unstable, most of all where that element is among its competing phases. In our tests, the formation energies of CoSb, Co₂P, Zr₂Co, HfCo₂, FeGe, FeSi and Cr₃Si lay about 0.1 to 0.2 eV per atom above measured ones, but those of Pt's alloys with Cr or Fe (CrPt₃, FePt, FePt₃ and Fe₃Pt) lay about as far below.", "r²SCAN can give a metal moments that are too large, or that the real one lacks, and can choose the wrong order."], "values": {"formation_energy_eV_per_atom": 0.038, "energy_above_hull_meV_per_atom": 104, "cohesive_energy_eV_per_atom": 4.19, "band_gap_eV": 0.0, "states_at_fermi_level_per_eV_per_atom": 0.84, "unenhanced_sommerfeld_coefficient_mJ_per_K2_per_mol_of_atoms": 1.99, "density_g_per_cm3": 5.26, "volume_Å3_per_atom": 24.47, "magnetic_order": "ferromagnetic", "kind_of_order_is_decided_in_this_method": true, "net_moment_μB_per_formula_unit": 1.9, "dimensions_of_bonding": 3, "is_polar": false, "nearest_neighbours_Å": {"Fe–Fe": 2.24, "Y–Fe": 2.94, "Y–Cu": 3.1}, "neighbours": {"Y1": "4 Fe at 2.94 Å, 8 Y at 3.44 Å and 2 Cu at 3.73 Å", "Y2": "3 Fe (2 at 3.03 and 1 at 3.08 Å), 2 Cu at 3.10 Å and 8 Y at 3.44 to 3.78 Å", "Fe": "1 Fe at 2.24 Å and 8 Y (2 at 2.94, 4 at 3.03 and 2 at 3.08 Å)", "Cu": "10 Y (8 at 3.10 and 2 at 3.73 Å)"}, "lowest_mixture_of_other_formulas": [{"formula": "Y", "share_of_atoms": 0.435}, {"formula": "Y6Fe23", "space_group": "Fm-3m", "share_of_atoms": 0.315, "formation_energy_eV_per_atom": -0.017, "structure_is_from": "the Materials Project"}, {"formula": "YCu", "space_group": "Pnma", "share_of_atoms": 0.25, "formation_energy_eV_per_atom": -0.242, "structure_is_from": "the Materials Project"}], "energy_above_that_mixture_meV_per_atom": 104}, "structure": {"cell": {"a": 7.249, "c": 14.9}, "sites": [["Y", "4c", 0, 0, 0], ["Y", "16l", 0.1764, 0.6764, 0.1451], ["Fe", "8h", 0.3906, 0.8906, 0], ["Cu", "4a", 0, 0, 0.25]], "relaxed_in": "r²SCAN", "before_relaxation": {"source": "a guess, made by putting other elements into a known structure and scaling its cell", "space_group": "I4/mcm", "cell": {"a": 7.371, "c": 13.943}, "sites": [["Y", "4c", 0, 0, 0], ["Y", "16l", 0.1733, 0.6733, 0.1379], ["Fe", "8h", 0.388, 0.888, 0], ["Cu", "4a", 0, 0, 0.25]]}}, "run_times": {"relaxation_and_ground_state": ["The learned potential PET-OMat, first guess at the structure, which DFT may not use (16 atoms): 8 s on 4 vCPUs (AMD EPYC).", "r²SCAN single point, 3 runs (16 atoms): from 12 s (75 k-points, light settings) to 32 s (32 k-points, spin-polarised) on 4 vCPUs (Intel Xeon), summing to 67 s.", "r²SCAN single point, 15 runs (spin-polarised): from 8 s (16 atoms, 75 k-points, light settings) to 7.9 min (32 atoms, 128 k-points) on 16 vCPUs, summing to 17 min.", "r²SCAN relaxation, 4 runs (spin-polarised): from 58 s (16 atoms, 147 k-points, 9 steps) to 3.9 min (32 atoms, 48 k-points, 12 steps) on 16 vCPUs, summing to 9.0 min.", "r²SCAN single point with band energies (16 atoms, 256 k-points, bands at 70 k-points, spin-polarised): 27 s on 16 vCPUs (AMD EPYC).", "Together these used 7.2 vCPU-hours."]}}